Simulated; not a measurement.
{"formula": "CsAuTe", "space_group": "Pmma", "property": "Seebeck coefficient against doping and temperature", "of": {"carriers": "electrons"}, "method": {"name": "Boltzmann equation at a constant relaxation time, on r²SCAN's bands with spin–orbit coupling and without rVV10", "program": "The DFT code and BoltzTraP2 26.3.1", "known_error": "In our only tests with gaps over 1 eV in r²SCAN, on three oxides and TiCoSb, whose gaps reach 2.2 eV, it fell short of all 14 measured coefficients, typically by a third."}, "notes": ["BoltzTraP2 interpolated the bands from 130 k-points that symmetry leaves distinct, and misses further points near the edges by about 1 meV.", "Each mass is that of one parabolic band with as many electrons and the same conductivity or Seebeck coefficient.", "The values without an axis are for grains of all orientations side by side.", "While one sign of carrier conducts, the coefficient depends on how the relaxation time changes with energy, and not on its length. The second set of values has scattering in proportion to the density of states, which in doped crystals missed measurements by more, nearly always falling short, and sometimes had the wrong sign.", "The highest power factor is sought among the dopings of 10¹⁷ to 10²¹ per cm³ that give the coefficient the carriers' own sign, and leave the Fermi level within 0.5 eV of the gap.", "Doping only moves the Fermi level in the static crystal's bands, which is crude at 10²¹ per cm³. Phonon drag and polarons are left out, and whether the crystal can be so doped or so heated isn't calculated.", "The remaining notes are on the crystal's structure and ground state.", "The gap in r²SCAN+rVV10 is typically 20 to 30% too narrow, by our tests.", "With spin–orbit coupling a gap in r²SCAN+rVV10 is usually too narrow, so it needn't be nearer the real one than the gap without."], "caution": "Some of these results are doubtful; see the notes after them.", "values": {"net_doping_per_cm3": [1e+18, 1e+19, 1e+20, 1e+21], "seebeck_coefficient_microvolt_per_K": {"300 K": [-390, -200, -59, null], "600 K": [-476, -281, -109, null], "900 K": [-528, -332, -150, null]}, "seebeck_coefficient_with_scattering_by_density_of_states_microvolt_per_K": {"300 K": [-346, -162, -35, null], "600 K": [-431, -237, -71, null], "900 K": [-478, -281, -101, null]}, "seebeck_coefficient_by_axis_microvolt_per_K": {"a": {"300 K": [-389, -198, -58, null], "600 K": [-475, -279, -108, null], "900 K": [-526, -330, -149, null]}, "b": {"300 K": [-386, -195, -55, null], "600 K": [-470, -274, -104, null], "900 K": [-520, -324, -142, null]}, "c": {"300 K": [-404, -212, -66, null], "600 K": [-492, -296, -120, null], "900 K": [-543, -346, -162, null]}}, "conductivity_over_relaxation_time_1e18_per_ohm_m_s": {"300 K": [0.081, 0.8, 7.6, null], "600 K": [0.078, 0.78, 7.4, null], "900 K": [0.075, 0.74, 7.0, null]}, "conductivity_over_relaxation_time_by_axis_1e18_per_ohm_m_s": {"a": {"300 K": [0.16, 1.6, 15, null], "600 K": [0.16, 1.6, 15, null], "900 K": [0.15, 1.5, 14, null]}, "b": {"300 K": [0.044, 0.43, 3.8, null], "600 K": [0.041, 0.4, 3.6, null], "900 K": [0.037, 0.37, 3.4, null]}, "c": {"300 K": [0.034, 0.35, 4.0, null], "600 K": [0.037, 0.38, 4.0, null], "900 K": [0.038, 0.38, 3.9, null]}}, "undoped_seebeck_coefficient_microvolt_per_K": {"900 K": -434}, "undoped_seebeck_coefficient_with_scattering_by_density_of_states_microvolt_per_K": {"900 K": -694}, "undoped_seebeck_coefficient_by_axis_microvolt_per_K": {"a": {"900 K": -491}, "b": {"900 K": -134}, "c": {"900 K": -609}}, "undoped_conductivity_over_relaxation_time_1e18_per_ohm_m_s": {"900 K": 0.0017}, "undoped_conductivity_over_relaxation_time_by_axis_1e18_per_ohm_m_s": {"a": {"900 K": 0.0032}, "b": {"900 K": 0.0011}, "c": {"900 K": 0.00077}}, "undoped_carriers_of_each_sign_per_cm3": {"900 K": 1.7e+16}, "fermi_level_above_the_conduction_band_bottom_eV": {"300 K": [-0.05, 0.02, 0.17, null], "600 K": [-0.16, -0.03, 0.16, null], "900 K": [-0.29, -0.1, 0.13, null]}, "conductivity_mass_in_electron_masses": {"300 K": [0.35, 0.35, 0.37, null], "600 K": [0.36, 0.36, 0.38, null], "900 K": [0.38, 0.38, 0.4, null]}, "seebeck_mass_in_electron_masses": {"300 K": [0.45, 0.45, 0.43, null], "600 K": [0.44, 0.44, 0.43, null], "900 K": [0.44, 0.44, 0.44, null]}, "highest_power_factor_over_relaxation_time_1e10_W_per_m_K2_s": {"300 K": 3.5, "600 K": 9.2, "900 K": 16}, "doping_at_that_power_factor_per_cm3": {"300 K": 2e+19, "600 K": 6e+19, "900 K": 1e+20}, "seebeck_coefficient_at_that_power_factor_microvolt_per_K": {"300 K": -135, "600 K": -144, "900 K": -145}, "gap_of_these_bands_eV": 1.31}, "structure": {"cell": {"a": 6.051, "b": 5.32, "c": 7.247}, "sites": [["Cs", "2e", 0.25, 0, 0.2882], ["Au", "2b", 0, 0.5, 0], ["Te", "2f", 0.25, 0.5, 0.7054]], "relaxed_in": "r²SCAN+rVV10", "starting_structure": "a measured one from the Crystallography Open Database"}, "ground_state": {"method": "r²SCAN+rVV10", "program": "dft", "energy_above_hull_meV_per_atom": 0, "magnetic_order": "none"}, "notes_on_the_results": {"notes": ["The bands have a gap of 1.31 eV, against a gap of 1.44 eV without spin–orbit coupling.", "Within 0.3 eV of their bottom, the conduction bands have minima at Γ (one valley).", "The undoped values hang on the gap, and the coefficient above all on the assumption that electrons and holes have the same relaxation time. At 900 K they hold only for a perfect crystal, since a real one's defects can outnumber so few carriers. At 300 and 600 K the gap is too wide for the sums to give them.", "A null Seebeck coefficient at one doping is where the Fermi level would lie over 0.5 eV beyond the gap, which wasn't calculated.", "The remaining notes are on the crystal's structure and ground state.", "Learned potentials relaxed some other structures of this formula and put them higher, and DFT didn't calculate them, so one may still be lower."]}, "run_times": {"this_property": ["r²SCAN single point, 2 runs (6 atoms): 5 s (48 k-points) and 13 s (180 k-points) on 4 vCPUs (Intel Xeon 6975P-C).", "r²SCAN single point with band energies, 2 runs (6 atoms, 48 k-points): 5 s (bands at 4 k-points) and 13 s (bands at 72 k-points) on 4 vCPUs.", "r²SCAN+SOC single point with band energies, 3 runs (6 atoms, 48 k-points): from 12 s (bands at 36 k-points) to 19 s (bands at 76 k-points) on 16 vCPUs (AMD EPYC), summing to 45 s.", "BoltzTraP2, band interpolation and Boltzmann transport (6 atoms, 8 bands, 130 irreducible k-points): 4 s on 4 vCPUs (Intel Xeon).", "BoltzTraP2, band interpolation and search for valleys (6 atoms, 8 bands, 130 irreducible k-points): 2 s on 4 vCPUs (Intel Xeon).", "Together these used 15 vCPU-minutes."]}}